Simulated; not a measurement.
{"series": "Ions by the loss of Cl from BCl(OH)ₙ, in the gas", "what_changes": "the number of OH ligands, n", "about": "These values are gathered from the members' own records, and the series may have further members that aren't given here. A pair of members is compared in the methods that have both. The methods disagree on it if two put it in opposite orders, each by more than any stated margin, and it's otherwise too close to tell if one is within that margin. Signs are counted likewise. A percentage is null where the mean size is within the margin. Agreement between methods doesn't show that they're right.", "quantities": [{"quantity": "the threshold at 0 K of dissociative attachment, with the electron on what is lost, in eV", "methods_and_checks": ["A threshold is the least energy that an electron has to bring for the parts at rest, with no barrier or resonance calculated, and a negative one means that the step gives out energy. Single points in PySCF, in a triple-zeta basis with diffuse functions (quadruple zeta for CCSD(T)), on ωB97X-D3(BJ) structures, with a shared spin–orbit shift and, unless the value is vertical, zero-point energy. A member may never have been made. Each ion has the lowest form that any start reached. Other isomers weren't searched for, and may lie lower. Thresholds of attachment aren't checked against measurements."], "members": [{"member": "e⁻ + BCl → B + Cl⁻", "ωB97M-V": 1.75, "PBE0-D3(BJ)": 1.73, "r²SCAN-D4": 1.68, "B2GP-PLYP-D3(BJ)": 1.62, "CCSD(T)": 1.68}, {"member": "e⁻ + BCl(OH) → B(OH) + Cl⁻", "ωB97M-V": -0.57, "PBE0-D3(BJ)": -0.11, "r²SCAN-D4": -0.03, "B2GP-PLYP-D3(BJ)": -0.35, "CCSD(T)": -0.52}, {"member": "e⁻ + BCl(OH)2 → B(OH)2 + Cl⁻", "ωB97M-V": 1.71, "PBE0-D3(BJ)": 1.63, "r²SCAN-D4": 1.53, "B2GP-PLYP-D3(BJ)": 1.62, "CCSD(T)": 1.67}], "agreement": {"margin": 0.05, "all methods": {"on_each_member's_sign": {"agree": 2, "disagree": 0, "too_close_to_tell": 1}, "on_each_pair's_order": {"agree": 2, "disagree": 0, "too_close_to_tell": 1}}, "PBE0-D3(BJ) against ωB97M-V": {"on_each_member's_sign": {"agree": 3, "disagree": 0}, "on_each_pair's_order": {"agree": 2, "disagree": 0, "too_close_to_tell": 1}, "mean_difference": 0.12, "mean_absolute_difference_as_percent_of_the_mean_size": 13.9, "mean_absolute_difference_in_changes_between_members_as_percent_of_their_mean_size": 23.3}, "r²SCAN-D4 against ωB97M-V": {"on_each_member's_sign": {"agree": 2, "disagree": 0, "too_close_to_tell": 1}, "on_each_pair's_order": {"agree": 2, "disagree": 0, "too_close_to_tell": 1}, "mean_difference": 0.0967, "mean_absolute_difference_as_percent_of_the_mean_size": 19.6, "mean_absolute_difference_in_changes_between_members_as_percent_of_their_mean_size": 31.0}, "B2GP-PLYP-D3(BJ) against ωB97M-V": {"on_each_member's_sign": {"agree": 3, "disagree": 0}, "on_each_pair's_order": {"agree": 2, "disagree": 0, "too_close_to_tell": 1}, "mean_difference": 0.0, "mean_absolute_difference_as_percent_of_the_mean_size": 10.9, "mean_absolute_difference_in_changes_between_members_as_percent_of_their_mean_size": 15.1}, "CCSD(T) against ωB97M-V": {"on_each_member's_sign": {"agree": 3, "disagree": 0}, "on_each_pair's_order": {"agree": 2, "disagree": 0, "too_close_to_tell": 1}, "mean_difference": -0.02, "mean_absolute_difference_as_percent_of_the_mean_size": 4.0, "mean_absolute_difference_in_changes_between_members_as_percent_of_their_mean_size": 5.2}}}, {"quantity": "the threshold at 0 K of dissociative ionisation, in eV", "methods_and_checks": ["A threshold is the least energy that an electron has to bring for the parts at rest, with no barrier or resonance calculated, and a negative one means that the step gives out energy. Single points in PySCF, in a triple-zeta basis with diffuse functions (quadruple zeta for CCSD(T)), on ωB97X-D3(BJ) structures, with a shared spin–orbit shift and, unless the value is vertical, zero-point energy. A member may never have been made. Each ion has the lowest form that any start reached. Other isomers weren't searched for, and may lie lower. The check that follows covers only the members that are marked as within it. On 16 measured thresholds of dissociative ionisation (of halomethanes, three hydrides and three carbonyls), ωB97M-V is off by a mean of 0.25 eV (2.1%), which passes the limit of 3% that was set beforehand, as do its trends."], "members": [{"member": "e⁻ + BCl → B⁺ + Cl + 2 e⁻", "ωB97M-V": 13.59, "PBE0-D3(BJ)": 13.89, "r²SCAN-D4": 14.02, "B2GP-PLYP-D3(BJ)": 13.59, "CCSD(T)": 13.44}, {"member": "e⁻ + BCl(OH) → B(OH)⁺ + Cl + 2 e⁻", "ωB97M-V": 12.75, "PBE0-D3(BJ)": 12.89, "r²SCAN-D4": 12.89, "B2GP-PLYP-D3(BJ)": 12.68, "CCSD(T)": 12.76}, {"member": "e⁻ + BCl(OH)2 → B(OH)2⁺ + Cl + 2 e⁻", "ωB97M-V": 11.93, "PBE0-D3(BJ)": 12.0, "r²SCAN-D4": 12.02, "B2GP-PLYP-D3(BJ)": 11.88, "CCSD(T)": 12.0}], "agreement": {"margin": 0.05, "all methods": {"on_each_member's_sign": {"agree": 3, "disagree": 0}, "on_each_pair's_order": {"agree": 3, "disagree": 0}}, "PBE0-D3(BJ) against ωB97M-V": {"on_each_member's_sign": {"agree": 3, "disagree": 0}, "on_each_pair's_order": {"agree": 3, "disagree": 0}, "mean_difference": 0.17, "mean_absolute_difference_as_percent_of_the_mean_size": 1.3, "mean_absolute_difference_in_changes_between_members_as_percent_of_their_mean_size": 13.9}, "r²SCAN-D4 against ωB97M-V": {"on_each_member's_sign": {"agree": 3, "disagree": 0}, "on_each_pair's_order": {"agree": 3, "disagree": 0}, "mean_difference": 0.22, "mean_absolute_difference_as_percent_of_the_mean_size": 1.7, "mean_absolute_difference_in_changes_between_members_as_percent_of_their_mean_size": 20.5}, "B2GP-PLYP-D3(BJ) against ωB97M-V": {"on_each_member's_sign": {"agree": 3, "disagree": 0}, "on_each_pair's_order": {"agree": 3, "disagree": 0}, "mean_difference": -0.04, "mean_absolute_difference_as_percent_of_the_mean_size": 0.3, "mean_absolute_difference_in_changes_between_members_as_percent_of_their_mean_size": 4.2}, "CCSD(T) against ωB97M-V": {"on_each_member's_sign": {"agree": 3, "disagree": 0}, "on_each_pair's_order": {"agree": 3, "disagree": 0}, "mean_difference": -0.0233, "mean_absolute_difference_as_percent_of_the_mean_size": 0.6, "mean_absolute_difference_in_changes_between_members_as_percent_of_their_mean_size": 13.3}}}, {"quantity": "the threshold at 0 K of dissociative attachment, with the electron on what remains, in eV", "methods_and_checks": ["A threshold is the least energy that an electron has to bring for the parts at rest, with no barrier or resonance calculated, and a negative one means that the step gives out energy. Single points in PySCF, in a triple-zeta basis with diffuse functions (quadruple zeta for CCSD(T)), on ωB97X-D3(BJ) structures, with a shared spin–orbit shift and, unless the value is vertical, zero-point energy. A member may never have been made. Each ion has the lowest form that any start reached. Other isomers weren't searched for, and may lie lower. Thresholds of attachment aren't checked against measurements."], "members": [{"member": "e⁻ + BCl → B⁻ + Cl", "ωB97M-V": 5.02, "PBE0-D3(BJ)": 4.78, "r²SCAN-D4": 4.68, "B2GP-PLYP-D3(BJ)": 4.91, "CCSD(T)": 4.95}, {"member": "e⁻ + BCl(OH)2 → B(OH)2⁻ + Cl", "ωB97M-V": 4.73, "PBE0-D3(BJ)": 4.81, "r²SCAN-D4": 4.83, "B2GP-PLYP-D3(BJ)": 4.73, "CCSD(T)": 4.63}], "agreement": {"margin": 0.05, "all methods": {"on_each_member's_sign": {"agree": 2, "disagree": 0}, "on_each_pair's_order": {"agree": 0, "disagree": 1}}, "PBE0-D3(BJ) against ωB97M-V": {"on_each_member's_sign": {"agree": 2, "disagree": 0}, "on_each_pair's_order": {"agree": 0, "disagree": 0, "too_close_to_tell": 1}, "mean_difference": -0.08, "mean_absolute_difference_as_percent_of_the_mean_size": 3.3, "mean_absolute_difference_in_changes_between_members_as_percent_of_their_mean_size": 110.3}, "r²SCAN-D4 against ωB97M-V": {"on_each_member's_sign": {"agree": 2, "disagree": 0}, "on_each_pair's_order": {"agree": 0, "disagree": 1}, "mean_difference": -0.12, "mean_absolute_difference_as_percent_of_the_mean_size": 4.5, "mean_absolute_difference_in_changes_between_members_as_percent_of_their_mean_size": 151.7}, "B2GP-PLYP-D3(BJ) against ωB97M-V": {"on_each_member's_sign": {"agree": 2, "disagree": 0}, "on_each_pair's_order": {"agree": 1, "disagree": 0}, "mean_difference": -0.055, "mean_absolute_difference_as_percent_of_the_mean_size": 1.1, "mean_absolute_difference_in_changes_between_members_as_percent_of_their_mean_size": 37.9}, "CCSD(T) against ωB97M-V": {"on_each_member's_sign": {"agree": 2, "disagree": 0}, "on_each_pair's_order": {"agree": 1, "disagree": 0}, "mean_difference": -0.085, "mean_absolute_difference_as_percent_of_the_mean_size": 1.7, "mean_absolute_difference_in_changes_between_members_as_percent_of_their_mean_size": 10.3}}}]}